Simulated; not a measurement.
{"formula": "CaSiO3", "space_group": "P-1", "property": "pair of antisites", "of": {"defect": "Ca and Si on each other's sites", "charge": 0}, "method": {"name": "r²SCAN supercell, relaxed in a fixed cell", "program": "dft", "known_error": "It wasn't checked against measurement; in seven tests a larger cell changed it by up to 0.34 eV, and may change it by more where the two atoms aren't neighbours or leave their sites."}, "notes": ["Only the neutral defect was calculated, though in a crystal with a gap a charged one may cost less.", "An element's sites are numbered in the order in which the structure lists them.", "The remaining notes are on the crystal's structure and ground state.", "A real form can lie above another if it is made at high pressure or temperature. DFT can also misrank two forms, as r²SCAN puts rutile above anatase, and hcp Co above bcc.", "The gap in r²SCAN is typically 20 to 30% too narrow, by our tests."], "values": {"energy_to_exchange_two_nearby_atoms_eV": null}, "structure": {"cell": {"a": 6.654, "b": 6.696, "c": 9.274, "alpha": 69.76, "beta": 83.46, "gamma": 75.98}, "sites": [["Ca", "2i", 0.074, 0.4217, 0.3353], ["Ca", "2i", 0.2378, 0.2553, 0.0006], ["Ca", "2i", 0.4098, 0.768, 0.3525], ["Si", "2i", 0.0432, 0.0218, 0.6986], ["Si", "2i", 0.2704, 0.7737, 0.9844], ["Si", "2i", 0.3929, 0.6609, 0.7063], ["O", "2i", 0.0428, 0.7306, 0.4037], ["O", "2i", 0.1282, 0.6002, 0.0602], ["O", "2i", 0.1367, 0.0044, 0.8627], ["O", "2i", 0.1394, 0.1107, 0.2641], ["O", "2i", 0.2454, 0.9011, 0.6133], ["O", "2i", 0.2677, 0.471, 0.7432], ["O", "2i", 0.3858, 0.8434, 0.0947], ["O", "2i", 0.4124, 0.3836, 0.4058], ["O", "2i", 0.4537, 0.6899, 0.8648]], "relaxed_in": "r²SCAN", "starting_structure": "a measured one from the Crystallography Open Database"}, "ground_state": {"method": "r²SCAN", "program": "dft", "energy_above_hull_meV_per_atom": 14, "magnetic_order": "none"}, "notes_on_the_results": {"notes": ["Its energy isn't settled. Of the 30 atoms over 5.1 Å away, it moves 1 by more than the 0.5 Å that is allowed. The largest such move is O's 0.59 Å, so the supercell may be too small for it, or the crystal unstable. In a supercell of 90 atoms that repeats every 10.5 Å, the calculation gave 5.11 eV for the exchange of Ca3–Si3 (3.06 Å). A lone swap's energy in this crystal may be very different, so nothing here counts as a value. A learned potential (PET-OMat) gave DFT its first guess.", "The remaining notes are on the crystal's structure and ground state.", "The crystal lies 14 meV per atom above another structure of this formula, a measured one (COD 9005777) in space group P-1 too but with its atoms arranged differently."]}, "run_times": {"this_property": ["The learned potential PET-OMat, relaxations of a supercell with an antisite pair (90 atoms, 15 defect positions): 2.9 min on 16 vCPUs (Intel Xeon).", "r²SCAN relaxation in a fixed cell, 18 runs (90 atoms, 8 k-points): from 36 s (6 steps) to 56 s (8 steps) on 16 vCPUs (AMD EPYC), summing to 13 min.", "r²SCAN single point, 37 runs: from 9 s (30 atoms, 54 k-points) to 77 s (90 atoms, 8 k-points, spin-polarised) on 16 vCPUs, summing to 30 min.", "r²SCAN single point (30 atoms, 24 k-points): 17 s on 4 vCPUs (Intel Xeon).", "Together these used 12 vCPU-hours.", "Its runs, timed or not, include those on the perfect crystal."]}}